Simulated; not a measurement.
{"formula": "Sb", "space_group": "Pm-3m", "property": "dilute substitutional solute", "of": {"solute": "Co"}, "method": {"name": "r²SCAN+rVV10 supercell, relaxed in a fixed cell and corrected for its strain", "program": "dft", "known_error": "In pure non-magnetic metals, plain r²SCAN missed 22 measured heats of solution by 0.13 eV on average and up to 0.5, 32 changes of volume by 0.6 Å³ and up to 3.8, with transition metals' the worst, and 18 bindings with a vacancy by 0.07 eV and up to 0.2, and all three heats at saturation were 0.3 to 0.7 eV too high."}, "notes": ["One atom of Co took the place of one of Sb in a supercell of 54 atoms that repeats every 13.0 Å, and the atoms were relaxed in the fixed cell.", "The values leave out spin–orbit coupling.", "The remaining notes are on the crystal's structure and ground state.", "A measured crystal that otherwise matches it is reported with a distortion to a lower symmetry, which the calculated one lacks.", "A real form can lie above another if it is made at high pressure or temperature. DFT can also misrank two forms, as r²SCAN puts rutile above anatase, and hcp Co above bcc."], "caution": "The crystal's structure or ground state is in some doubt; see the notes after the results.", "structure": {"cell": {"a": 3.072}, "sites": [["Sb", "1a", 0, 0, 0]], "relaxed_in": "r²SCAN+rVV10", "starting_structure": "a calculated one from the Materials Project"}, "values": {"heat_of_solution_from_its_element_eV": null, "heat_of_solution_at_saturation_eV": null, "change_of_volume_Å3_per_solute_atom": null}, "ground_state": {"method": "r²SCAN+rVV10", "program": "dft", "energy_above_hull_meV_per_atom": 46, "magnetic_order": "none"}, "notes_on_the_results": {"notes": ["With the Co on Sb, a check fails. The crystal itself has a lower form, into which the defect lets it relax. With the atom put back, the supercell of 54 atoms relaxes to 28 meV per atom under the crystal, or 1.52 eV in all. There Sb has moved furthest, by 0.16 Å, and to within 0.1 Å the space group is R-3m. So the numbers below are only as calculated, and none counts as a value.", "Its heat of solution is 1.32 eV, counted from ferromagnetic fcc Co (space group Fm-3m, lower in r²SCAN+rVV10 than its usual form). At saturation the heat is 1.92 eV, with a chemical potential, counted from the element at 0 K, of −0.61 eV for Co, in equilibrium with elemental Sb and solid CoSb₃ from the Materials Project. The higher the heat at saturation, the less dissolves. The host lies 46 meV per atom above the reference form of its element. The replaced atom is counted as joining the host itself, but the solute's chemical potential at saturation is the one beside that form, so where a compound sets it, that heat is lower than it would be beside the host. r²SCAN puts the magnetic metal Co too low in energy beside many of its compounds, so a heat that is counted from it may be some tenths of an eV too high, above all where the solute loses its moment. The heat at saturation isn't settled for this form of the host, and is only for information.", "Relaxing moves the nearest atoms: 6 Sb by 0.20 to 0.55 Å inwards. The Co ends 0.10 Å off the site, and as nearest neighbours has 6 Sb at 2.58 to 2.81 Å. By the cell's stress and the host's bulk modulus, each atom of Co would shrink the crystal by 32.3 Å³, or 111% of a mean atom's volume. For the fixed cell's strain, 0.09 eV has been taken off its energy there. For a large misfit, larger cells changed the heats by up to 0.2 eV in our three tests, and may change them by more. The solute is set against the supercell relaxed without it, which lies 1.52 eV under the undistorted crystal. The Co has a moment of 1.22 μB. A real solute's may fluctuate or be screened, which this calculation can't show, and its size and heat depend on it. The cell has a net moment of 1.26 μB, along the solute's.", "No site between the atoms was calculated. The cell was relaxed again after the Co had been pushed 0.3 Å off its place, so that no symmetry could hold it. That lowered the cell's energy by 0.97 eV for the lone Co, and the results above are for that form. A lower form may still have been missed. Zero-point motion and the entropy of vibrations are left out.", "The remaining notes are on the crystal's structure and ground state.", "Another structure of this formula, a measured one (COD 9009655) in space group R-3m, whose strongest bonds, judged by their lengths, form layers, lies 45 meV per atom below the crystal."]}, "run_times": {"this_property": ["Choice of a supercell: 3 s on 16 vCPUs (AMD EPYC).", "r²SCAN+rVV10 single point, 3 runs (1 atom, 6,750 k-points): 6 s each on 4 vCPUs (AMD EPYC), summing to 18 s.", "r²SCAN+rVV10 single point, 5 runs (54 atoms): from 33 s (2×2×2 k-mesh, spin-polarised) to 11 min (5×5×5 k-mesh, spin-polarised) on 16 vCPUs (AMD EPYC), summing to 18 min.", "r²SCAN+rVV10 relaxation in a fixed cell, 7 runs (54 atoms, 2×2×2 k-mesh): from 16 s (4 steps) to 3.4 min (spin-polarised, 7 steps) on 16 vCPUs, summing to 8.7 min.", "Together these used 7.3 vCPU-hours.", "Its runs, timed or not, include those on the perfect crystal, but not any shared ones behind its elements' energies and its competing phases."]}}